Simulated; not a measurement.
{"material": "V₃Pd on AlSb(001)", "family": "metallic compounds on III–V and II–VI semiconductors", "design": {"semiconductor": "AlSb", "face": "(001)", "contact": "V3Pd"}, "name": "V₃Pd on AlSb(001)", "semiconductor": "AlSb", "semiconductor_face": "(001)", "contact": "V3Pd", "contact_structure": "relaxed from COD 1523039", "contact_space_group": "Pm-3n", "spin": "none, so any magnetic order is left out", "terminating_element": null, "segregated_element": null, "method": "Periodic cells of alternating semiconductor and contact, each with two interfaces and its own orientation of the contact, which takes the strain. The learned potential PET-MAD chose each cell's endings and arrangement. Our DFT code then relaxed all but the semiconductor's middle in r²SCAN (PAW, 480 eV). A barrier joins r²SCAN's Fermi level to the bulk's HSE06 band edges through the electrostatic potential in that middle, with spin–orbit coupling in the valence edge. It and the interface energy are means of the cell's two interfaces. The interface energy is against the bulk semiconductor and the strained contact, whose strain energy is the learned potential's, at the chemical potentials given, which are in the middle of any range that is left free, and against the pure element for any added atoms. That with no reservoir has each cell at the potentials that favour it least, of those that the two crystals allow. A relaxation has settled once its forces are under 0.12 eV/Å and the next step promises under 0.03 eV, or once they are under 0.35 eV/Å and two steps have gained under 0.03 eV.", "check_against_measurements": {"summary": "This method failed its comparison with measurements on such contacts. Against 47 published barriers of cleanly laid contacts on III–V crystals, nearly all pure metals and two on an antimony-covered face, it was 0.30 eV off (root mean square), and 0.19 eV too low on average. The difference between two contacts on one crystal was 0.22 eV off, which is worse than the 0.17 eV of predicting none, though the difference between two semiconductors under one metal did beat that. These compounds, the ordered alloys and interface energies are unchecked. So these values are this method's, and aren't known to be a real contact's.", "properties": {}}, "notes": ["every interface is clean and at 0 K; the search lets the outer 3 to 4 Å of each crystal mix, which for a reactive metal can take up most or all of the contact, as that may be only 11 Å thick", "the search is short and can miss the lowest arrangement, and the barriers have no image lowering or band bending", "the k-mesh is shifted to leave out the zone's centre, so states at a band's very edge aren't sampled; a negative barrier means that the Fermi level lies in the band, and its size is rough", "VASP supplied the band edges' small steps from the k-mesh to the true extrema, and the spin–orbit shift"], "caution": "Some of these results are doubtful; see the notes after them.", "electron_barrier_eV": 0.94, "hole_barrier_eV": 0.63, "hse06_band_gap_eV": 1.57, "interface_energy_J_per_m2": 0.83, "interface_energy_with_no_reservoir_J_per_m2": 0.99, "values_are": "means over the cells", "cells_without_a_result": 0, "barrier_standard_error_eV": 0.22, "barrier_standard_error_is": "from the difference between a cell's two interfaces", "chemical_potentials_against_the_elements_eV": {"Al": -0.27, "Sb": -0.27, "V": -0.09, "Pd": -0.28}, "cells": [{"contact_face": "(100)", "contact_strains_percent": [2.2, 2.2], "area_angstrom2": 95.5, "formula": "Al40Pd27Sb39V64", "electron_barrier_eV": 0.94, "hole_barrier_eV": 0.63, "interface_energy_J_per_m2": 0.83, "rough_electron_barriers_at_the_semiconductors_upper_and_lower_faces_from_the_field_in_its_middle_eV": [1.16, 0.72], "k_mesh": [4, 4, 1], "largest_force_eV_per_angstrom": 0.092, "relaxation_settled": true, "thickest_mixed_layer_angstrom": 2.1, "contact_atoms": 91, "contact_atoms_over_3.6_angstrom_from_the_semiconductors": 48, "structure_from_the_learned_potential": {"lattice_angstrom": [[4.37, 8.74, 0.0], [-8.74, 4.37, 0.0], [1.879, 1.5, 36.911]], "species": ["Pd", "Pd", "Pd", "V", "V", "Pd", "V", "V", "V", "V", "V", "V", "V", "V", "V", "V", "Al", "V", "V", "Al", "V", "Al", "Pd", "Pd", "V", "V", "Pd", "Pd", "Al", "Al", "Pd", "Sb", "Sb", "Sb", "Sb", "Sb", "Al", "Al", "Al", "Al", "Al", "Sb", "Sb", "Sb", "Sb", "Sb", "Al", "Al", "Al", "Al", "Al", "Sb", "Sb", "Sb", "Sb", "Sb", "Al", "Al", "Al", "Al", "Al", "Sb", "Sb", "Sb", "Sb", "Sb", "Al", "Al", "Al", "Al", "Al", "Sb", "Sb", "Sb", "Sb", "Sb", "Al", "Al", "Al", "Al", "Al", "Sb", "Sb", "Sb", "Sb", "Sb", "Al", "Al", "Al", "Al", "Al", "Sb", "Sb", "Sb", "Sb", "Sb", "Al", "Al", "Al", "Pd", "Al", "Al", "Sb", "Sb", "Sb", "Pd", "Sb", "Pd", "Pd", "Pd", "V", "V", "V", "V", "Pd", "V", "V", "V", "V", "V", "V", "V", "V", "V", "V", "V", "V", "V", "Pd", "V", "Pd", "Pd", "Pd", "V", "V", "V", "V", "V", "V", "V", "V", "V", "Pd", "Pd", "Pd", "Pd", "V", "V", "V", "V", "V", "V", "V", "V", "V", "V", "V", "V", "V", "V", "V", "V", "Pd", "Pd", "Pd", "Pd", "V", "V", "V", "V"], "cartesian_positions_angstrom": [[-6.915, 6.0, -14.825], [-2.612, 3.667, -14.832], [-4.724, 10.333, -14.8], [-0.422, 5.349, -14.802], [4.037, 8.706, -14.785], [-0.422, 8.077, -14.79], [-2.552, 6.43, -14.765], [1.832, 4.29, -14.768], [-4.728, 7.588, -14.748], [-2.538, 11.97, -14.707], [1.761, 9.725, -14.72], [-0.424, 10.779, -14.65], [1.804, 7.08, -13.727], [-4.75, 4.825, -13.684], [-0.405, 2.676, -13.646], [-2.523, 9.255, -13.558], [-4.187, 11.467, -12.584], [-2.008, 4.797, -12.564], [-5.323, 9.062, -12.564], [-0.899, 6.995, -12.535], [-7.259, 5.025, -12.518], [-3.209, 2.666, -12.508], [0.68, 4.959, -12.42], [3.027, 9.265, -12.402], [-6.343, 7.062, -12.393], [0.342, 9.121, -12.401], [-3.55, 7.064, -12.35], [-1.518, 11.349, -12.115], [-4.537, 5.04, -11.222], [2.147, 6.754, -11.207], [0.017, 2.583, -11.092], [-2.154, 8.99, -10.655], [-6.492, 8.586, -10.026], [-6.757, 4.173, -9.992], [-2.079, 4.221, -9.998], [2.146, 9.04, -9.876], [-4.195, 8.737, -8.634], [-0.177, 8.788, -8.628], [-4.384, 4.341, -8.49], [0.071, 4.362, -8.441], [4.27, 8.713, -8.303], [-4.413, 2.162, -6.967], [-4.337, 6.571, -7.011], [-4.366, 10.828, -6.942], [0.018, 2.205, -6.892], [-0.011, 6.615, -7.006], [2.185, 6.555, -5.408], [-2.185, 2.185, -5.408], [-2.185, 6.555, -5.408], [-2.185, 10.925, -5.408], [-6.555, 6.555, -5.408], [2.185, 8.74, -3.863], [-2.185, 4.37, -3.863], [-2.185, 8.74, -3.863], [-6.555, 4.37, -3.863], [2.185, 4.37, -3.863], [-4.37, 8.74, -2.318], [0.0, 0.0, -2.318], [0.0, 4.37, -2.318], [0.0, 8.74, -2.318], [-4.37, 4.37, -2.318], [-4.37, 10.925, -0.772], [0.0, 2.185, -0.772], [0.0, 6.555, -0.772], [-4.37, 2.185, -0.772], [-4.37, 6.555, -0.772], [-2.185, 6.555, 0.772], [-2.185, 10.925, 0.772], [-6.555, 6.555, 0.772], [2.185, 6.555, 0.772], [-2.185, 2.185, 0.772], [-2.185, 8.74, 2.318], [-6.555, 4.37, 2.318], [2.185, 4.37, 2.318], [2.185, 8.74, 2.318], [-2.185, 4.37, 2.318], [0.0, 4.37, 3.863], [0.0, 8.74, 3.863], [-4.37, 4.37, 3.863], [-4.37, 8.74, 3.863], [-4.37, 13.11, 3.863], [0.0, 6.555, 5.408], [-4.37, 2.185, 5.408], [-4.37, 6.555, 5.408], [-4.37, 10.925, 5.408], [0.0, 2.185, 5.408], [-6.559, 6.638, 6.941], [2.188, 6.556, 6.966], [-2.15, 2.196, 6.966], [-2.217, 6.555, 6.971], [-2.192, 10.808, 6.94], [-6.451, 4.379, 8.304], [2.098, 8.729, 8.472], [-1.976, 4.368, 8.514], [-2.357, 8.716, 8.559], [2.156, 4.384, 8.624], [-0.055, 8.251, 9.957], [-4.229, 4.269, 9.925], [-0.05, 5.524, 10.191], [-5.611, 6.316, 10.378], [-4.509, 8.883, 10.436], [-7.404, 4.694, 10.737], [3.46, 7.634, 11.017], [-0.676, 10.681, 11.285], [-2.822, 6.41, 11.361], [1.72, 4.252, 11.364], [-0.62, 2.47, 12.447], [1.546, 9.48, 12.575], [-2.864, 11.799, 12.609], [-0.696, 5.181, 12.651], [-5.011, 4.692, 12.66], [1.448, 6.773, 12.707], [-0.588, 7.899, 12.752], [-3.073, 3.566, 12.793], [-4.914, 7.457, 12.782], [-2.781, 9.131, 12.799], [-5.01, 10.046, 12.873], [-6.912, 5.883, 12.984], [3.726, 8.469, 13.857], [1.513, 4.169, 13.961], [-0.649, 10.705, 13.977], [-2.83, 6.282, 14.052], [-2.37, 1.978, 14.991], [-6.7, 4.138, 15.035], [0.934, 8.509, 15.025], [-0.128, 6.324, 15.05], [-3.414, 10.685, 15.05], [-1.272, 4.116, 15.068], [-1.773, 8.508, 15.106], [-5.621, 6.333, 15.106], [-4.013, 4.167, 15.13], [0.337, 1.967, 15.095], [2.571, 6.361, 15.105], [-4.508, 8.557, 15.124], [-0.69, 10.694, 16.276], [3.681, 8.498, 16.17], [-2.863, 6.33, 16.279], [1.504, 4.148, 16.238], [-2.872, 3.589, 17.436], [-7.268, 5.785, 17.406], [-0.667, 7.962, 17.443], [-5.049, 10.151, 17.438], [1.504, 9.615, 17.386], [-2.886, 11.795, 17.407], [-0.688, 5.238, 17.41], [-5.064, 7.415, 17.444], [-5.083, 4.69, 17.483], [-0.729, 2.517, 17.45], [-2.875, 9.068, 17.454], [1.48, 6.888, 17.446], [-0.689, 10.702, 18.622], [3.673, 8.521, 18.588], [-2.876, 6.321, 18.618], [1.488, 4.145, 18.61], [-1.264, 4.102, 19.746], [-5.61, 6.325, 19.787], [0.937, 8.512, 19.745], [-3.415, 10.712, 19.787], [-2.339, 1.958, 19.798], [-6.685, 4.17, 19.754], [-0.152, 6.323, 19.784], [-4.5, 8.554, 19.755], [-3.96, 4.137, 19.847], [0.396, 1.964, 19.8], [-1.781, 8.519, 19.807], [2.591, 6.338, 19.792], [-0.694, 10.706, 21.032], [3.684, 8.522, 20.979], [-2.881, 6.338, 20.975], [1.5, 4.157, 20.984]]}, "structure_relaxed_in_r2scan": {"lattice_angstrom": [[4.37, 8.74, 0.0], [-8.74, 4.37, 0.0], [1.916, 1.49, 36.885]], "species": ["Pd", "Pd", "Pd", "V", "V", "Pd", "V", "V", "V", "V", "V", "V", "V", "V", "V", "V", "Al", "V", "V", "Al", "V", "Al", "Pd", "Pd", "V", "V", "Pd", "Pd", "Al", "Al", "Pd", "Sb", "Sb", "Sb", "Sb", "Sb", "Al", "Al", "Al", "Al", "Al", "Sb", "Sb", "Sb", "Sb", "Sb", "Al", "Al", "Al", "Al", "Al", "Sb", "Sb", "Sb", "Sb", "Sb", "Al", "Al", "Al", "Al", "Al", "Sb", "Sb", "Sb", "Sb", "Sb", "Al", "Al", "Al", "Al", "Al", "Sb", "Sb", "Sb", "Sb", "Sb", "Al", "Al", "Al", "Al", "Al", "Sb", "Sb", "Sb", "Sb", "Sb", "Al", "Al", "Al", "Al", "Al", "Sb", "Sb", "Sb", "Sb", "Sb", "Al", "Al", "Al", "Pd", "Al", "Al", "Sb", "Sb", "Sb", "Pd", "Sb", "Pd", "Pd", "Pd", "V", "V", "V", "V", "Pd", "V", "V", "V", "V", "V", "V", "V", "V", "V", "V", "V", "V", "V", "Pd", "V", "Pd", "Pd", "Pd", "V", "V", "V", "V", "V", "V", "V", "V", "V", "Pd", "Pd", "Pd", "Pd", "V", "V", "V", "V", "V", "V", "V", "V", "V", "V", "V", "V", "V", "V", "V", "V", "Pd", "Pd", "Pd", "Pd", "V", "V", "V", "V"], "cartesian_positions_angstrom": [[-6.949, 6.034, -14.758], [-2.668, 3.664, -14.845], [-4.773, 10.343, -14.76], [-0.455, 5.3, -14.744], [4.012, 8.718, -14.74], [-0.464, 8.061, -14.801], [-2.618, 6.411, -14.725], [1.828, 4.304, -14.682], [-4.752, 7.609, -14.701], [-2.523, 11.982, -14.663], [1.709, 9.7, -14.662], [-0.463, 10.769, -14.658], [1.76, 7.097, -13.678], [-4.784, 4.824, -13.686], [-0.486, 2.726, -13.574], [-2.56, 9.26, -13.574], [-4.191, 11.449, -12.551], [-1.926, 4.74, -12.56], [-5.223, 9.062, -12.404], [-0.909, 6.981, -12.576], [-7.234, 4.982, -12.503], [-3.275, 2.684, -12.524], [0.719, 4.98, -12.352], [3.102, 9.272, -12.361], [-6.275, 7.106, -12.374], [0.428, 9.074, -12.377], [-3.55, 7.032, -12.308], [-1.491, 11.315, -12.114], [-4.526, 5.044, -11.244], [2.129, 6.834, -11.174], [0.142, 2.512, -11.033], [-2.129, 8.991, -10.704], [-6.549, 8.626, -10.003], [-6.693, 4.088, -9.97], [-2.084, 4.258, -9.982], [2.143, 9.224, -9.862], [-4.187, 8.749, -8.686], [-0.187, 8.757, -8.668], [-4.365, 4.323, -8.456], [0.036, 4.365, -8.407], [4.277, 8.704, -8.361], [-4.411, 2.123, -6.965], [-4.333, 6.586, -7.02], [-4.367, 10.835, -6.955], [0.022, 2.178, -6.899], [-0.013, 6.621, -6.992], [2.185, 6.555, -5.408], [-2.185, 2.185, -5.408], [-2.185, 6.555, -5.408], [-2.185, 10.925, -5.408], [-6.555, 6.555, -5.408], [2.185, 8.74, -3.863], [-2.185, 4.37, -3.863], [-2.185, 8.74, -3.863], [-6.555, 4.37, -3.863], [2.185, 4.37, -3.863], [-4.37, 8.74, -2.318], [0.0, 0.0, -2.318], [0.0, 4.37, -2.318], [0.0, 8.74, -2.318], [-4.37, 4.37, -2.318], [-4.37, 10.925, -0.772], [0.0, 2.185, -0.772], [0.0, 6.555, -0.772], [-4.37, 2.185, -0.772], [-4.37, 6.555, -0.772], [-2.185, 6.555, 0.772], [-2.185, 10.925, 0.772], [-6.555, 6.555, 0.772], [2.185, 6.555, 0.772], [-2.185, 2.185, 0.772], [-2.185, 8.74, 2.318], [-6.555, 4.37, 2.318], [2.185, 4.37, 2.318], [2.185, 8.74, 2.318], [-2.185, 4.37, 2.318], [0.0, 4.37, 3.863], [0.0, 8.74, 3.863], [-4.37, 4.37, 3.863], [-4.37, 8.74, 3.863], [-4.37, 13.11, 3.863], [0.0, 6.555, 5.408], [-4.37, 2.185, 5.408], [-4.37, 6.555, 5.408], [-4.37, 10.925, 5.408], [0.0, 2.185, 5.408], [-6.558, 6.654, 6.966], [2.189, 6.596, 6.976], [-2.149, 2.223, 6.962], [-2.22, 6.571, 6.959], [-2.187, 10.827, 6.925], [-6.451, 4.384, 8.349], [2.098, 8.772, 8.477], [-1.957, 4.408, 8.536], [-2.384, 8.731, 8.534], [2.17, 4.431, 8.614], [-0.1, 8.302, 9.911], [-4.198, 4.268, 9.957], [0.003, 5.518, 10.214], [-5.587, 6.314, 10.399], [-4.474, 8.844, 10.438], [-7.423, 4.696, 10.78], [3.41, 7.69, 11.132], [-0.657, 10.671, 11.319], [-2.851, 6.393, 11.391], [1.792, 4.293, 11.384], [-0.642, 2.444, 12.546], [1.565, 9.449, 12.564], [-2.846, 11.78, 12.632], [-0.706, 5.144, 12.639], [-4.981, 4.675, 12.683], [1.418, 6.749, 12.72], [-0.654, 7.87, 12.627], [-3.093, 3.598, 12.781], [-4.92, 7.43, 12.812], [-2.757, 9.09, 12.741], [-4.972, 10.007, 12.883], [-6.891, 5.909, 12.987], [3.732, 8.468, 13.918], [1.49, 4.137, 13.963], [-0.616, 10.688, 14.006], [-2.84, 6.273, 14.063], [-2.404, 1.936, 14.985], [-6.665, 4.095, 15.043], [0.958, 8.462, 15.0], [-0.106, 6.307, 15.028], [-3.394, 10.671, 15.039], [-1.253, 4.108, 15.072], [-1.751, 8.473, 15.07], [-5.635, 6.296, 15.133], [-3.998, 4.176, 15.152], [0.327, 1.93, 15.114], [2.589, 6.328, 15.093], [-4.504, 8.528, 15.111], [-0.686, 10.68, 16.319], [3.685, 8.473, 16.205], [-2.865, 6.324, 16.325], [1.524, 4.141, 16.277], [-2.87, 3.573, 17.417], [-7.262, 5.772, 17.423], [-0.665, 7.932, 17.408], [-5.037, 10.138, 17.426], [1.497, 9.585, 17.398], [-2.876, 11.784, 17.434], [-0.682, 5.208, 17.417], [-5.054, 7.414, 17.478], [-5.09, 4.696, 17.472], [-0.736, 2.493, 17.435], [-2.871, 9.062, 17.423], [1.476, 6.867, 17.43], [-0.69, 10.689, 18.603], [3.689, 8.513, 18.6], [-2.864, 6.315, 18.602], [1.49, 4.12, 18.619], [-1.247, 4.08, 19.756], [-5.613, 6.329, 19.836], [0.946, 8.483, 19.77], [-3.421, 10.68, 19.81], [-2.33, 1.952, 19.798], [-6.684, 4.153, 19.8], [-0.14, 6.318, 19.788], [-4.484, 8.556, 19.784], [-3.963, 4.126, 19.817], [0.39, 1.95, 19.799], [-1.761, 8.508, 19.785], [2.602, 6.322, 19.786], [-0.701, 10.697, 20.992], [3.681, 8.511, 20.945], [-2.896, 6.333, 20.93], [1.51, 4.131, 20.982]]}}], "notes_on_the_results": {"notes": ["in its cell the two crystals have mixed, so the interface isn't abrupt: the barrier there is that of the mixed layer found, and not of the contact's own crystal and face, and the interface energy includes the heat of that reaction, as far as this thin cell and short search let it go", "the search could add or remove atoms at the chemical potentials given, as if from a reservoir, and the interface energy includes what that gained; had the two crystals been their only source, with pure elements left over, the same cells would give 0.99 J/m², or less if those elements reacted in turn"]}, "run_times": ["structure search with the learned potential PET-MAD (170 atoms): 897 s on 16 vCPUs (Intel Xeon).", "r²SCAN relaxation in our DFT code (170 atoms): 278 s on 16 vCPUs (AMD EPYC).", "r²SCAN single point in our DFT code (170 atoms): 856 s on 60 vCPUs (Intel Xeon)."]}